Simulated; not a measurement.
{"formula": "K4TlNp3O12", "space_group": "Im-3m", "property": "electric field gradients and quadrupole couplings", "method": {"name": "r²SCAN+U (U = 1 eV on Np)", "program": "dft", "known_error": "In our tests on 74 crystals, none a known magnet or with a U, 83 quadrupole couplings lay typically 10% from the measured ones, but small ones can be far off, and in four salts with nearly degenerate d orbitals Fe's Mössbauer splittings were mostly 1.6 to 3 times too large."}, "notes": ["The gradients are for atoms at rest. Vzz is the tensor's principal value of largest size. A coupling is the size of eQVzz/h, for the isotope's tabulated quadrupole moment Q (Stone, IAEA, INDC(NDS)-0833, 2021). A site's number counts its element's sites in the structure's order.", "Spin–orbit coupling is left out, which can move the gradients at and beside Tl and Np. In our tests it moved some heavy elements' by next to nothing, and Bi's in Bi₂Se₃ by over half.", "The gradients are those of the magnetic state, whose order, uneven filling of the orbitals or slight distortion can give a site a gradient or an asymmetry that the structure's symmetry forbids. Where it makes a site's atoms differ, the largest is given. An NQR line leaves out the hyperfine field of that order, which would split it.", "The remaining notes are on the crystal's structure and ground state.", "The ground state's moments on neptunium are the spins alone, without the orbital moments that spin–orbit coupling brings. The real moments on neptunium, and their order, may be quite different, or they may vanish.", "r²SCAN+U can choose the wrong magnetic order, or give one to a crystal that really has none."], "caution": "Some of these results are doubtful; see the notes after them.", "values": {"sites": {"K": {"Vzz_1e21_V_per_m2": 0.65, "asymmetry": 0.0, "Vzz_axis": "along ⟨111⟩", "isotope": "39K", "quadrupole_coupling_size_MHz": 0.941, "highest_NQR_line_MHz": 0.47}, "Tl": {"Vzz_1e21_V_per_m2": 0.0}, "Np": {"Vzz_1e21_V_per_m2": null}, "O1": {"Vzz_1e21_V_per_m2": 3.83, "asymmetry": 0.0, "isotope": "17O", "quadrupole_coupling_size_MHz": 2.37, "highest_NQR_line_MHz": 0.71}, "O2": {"Vzz_1e21_V_per_m2": 6.63, "asymmetry": 0.0, "isotope": "17O", "quadrupole_coupling_size_MHz": 4.1, "highest_NQR_line_MHz": 1.23}}}, "structure": {"cell": {"a": 8.6}, "sites": [["K", "8c", 0.25, 0.25, 0.25], ["Tl", "2a", 0, 0, 0], ["Np", "6b", 0, 0.5, 0.5], ["O", "12d", 0.25, 0, 0.5], ["O", "12e", 0.276, 0, 0]], "relaxed_in": "r²SCAN+U (U = 1 eV on Np)", "starting_structure": "a calculated one from the Alexandria database"}, "ground_state": {"method": "r²SCAN+U", "program": "dft", "energy_above_hull_meV_per_atom": 23, "magnetic_order": "antiferromagnetic"}, "notes_on_the_results": {"notes": ["In 10²¹ V/m², Vzz comes out as +35.7 (asymmetry 0.00) at Np. That isn't given as a value, since the f shell may be partly filled, and this calculation can't be relied on for which of its orbitals are filled.", "Among the atoms of K, Vzz lies along 4 different directions.", "At O1 and O2, a coarser mesh of k-points may change the gradient by up to a quarter, or by 0.04 × 10²¹ V/m² where it is small.", "The remaining notes are on the crystal's structure and ground state.", "The electrons with a U may settle in several states, and this is the lowest that a search found in this cell.", "The crystal comes out as a metal with its U, which suits insulators: a U favours moments, and an order of charges or orbitals that would open a gap can be missed.", "Spin–orbit coupling takes the ground state's density of states at the Fermi level from 0.02 to 0.08 per eV per atom."]}, "run_times": {"this_property": ["r²SCAN+U single point with electric field gradients, 2 runs (40 atoms, spin-polarised): 45 s (5×5×5 k-mesh) and 95 s (256 k-points) on 16 vCPUs (Intel Xeon)."]}}